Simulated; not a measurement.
{"property": "capture of carriers at a defect's level", "host": "Hf₀.₅Zr₀.₅O₂ in hafnia's polar orthorhombic form, with Hf and Zr in alternate (001) planes", "formula": "HfZrO4", "space_group": "Pc", "defect": "Al on a site of Zr next to W on a site of Hf", "symbol": "Al_Zr–W_Hf", "level": "(-2/-3)", "series": ["Capture at the levels of Al_Zr–W_Hf in Hf₀.₅Zr₀.₅O₂ in hafnia's polar orthorhombic form, with Hf and Zr in alternate (001) planes", "Capture at the (-2/-3) level of Al_Zr in Hf₀.₅Zr₀.₅O₂ in hafnia's polar orthorhombic form, with Hf and Zr in alternate (001) planes, alone and with a neighbouring defect", "Capture at the (-2/-3) level of W_Hf in Hf₀.₅Zr₀.₅O₂ in hafnia's polar orthorhombic form, with Hf and Zr in alternate (001) planes, alone and with a neighbouring defect"], "method": "Every value is calculated by DFT, and not measured, in our plane-wave PAW DFT code. Each is under its method's name: the screened hybrid HSE06; DD-r²SCAN, which is r²SCAN with a share of 1/ε∞ = 0.205 of unscreened exact exchange; the middle-range hybrid HISS; or plain r²SCAN, whose gap is too narrow. The cell has 144 sites, on r²SCAN's lattice, with one mean-value k-point and smooth cutoffs centred on 510 eV (HSE06 and HISS) and 540 eV (DD-r²SCAN and r²SCAN). Each charge's start came from a search of many sites, shapes and spins in r²SCAN and HSE06, on an earlier build. HSE06 relaxed those starts. To find two states that a downhill path joins, one charge's structure is then given the other charge and relaxed. Each method relaxed both states at those spins, and followed each along the line through the minima, with closed shells kept unpolarised. Lower electronic states were searched for at both minima's structures, and not at the other points. The points take a looser SCF tolerance than the default, which moved a test's energy by under 0.2 meV. Where the carrier leaves its orbital on the defect, the difference of the two curves is extended as a straight line. Levels have Kumagai and Oba's correction (Phys. Rev. B 89, 195205), and count from that method's own band edges. The ions beyond the cell are added, as a second vibration that a point charge displaces, to the relaxation energies, Huang–Rhys factors, light, barriers and cross-sections. Cross-sections follow Alkauskas, Yan and Van de Walle (Phys. Rev. B 90, 075202), on each method's anharmonic curves. All take HSE06's electron–phonon coupling with the bands within 26 meV of the edge, uncorrected for the cell's charge, and a point charge's Sommerfeld factor at HSE06's harmonic mean mass. That analysis is by our own code. There is no spin–orbit coupling, dispersion term, vibrational entropy or narrowing of the gap by vibrations.", "lab_check": {"result": "This kind missed most of the marks that were set before it was compared with measurements. Only its levels passed. The figures are HSE06's, mostly for Si, Ge and GaN, and no gate oxide or silicon nitride was checked.", "levels": "Passed in HSE06 and DD-r²SCAN, and missed in the other two. 55 of 57 were found, and missed by 0.13 eV on average (10% of the gap), and by up to 0.67. DD-r²SCAN's missed by 0.13, HISS's by 0.18 and r²SCAN's by 0.28. Differences within a host missed by 0.14 eV, which is 90% of their mean size, though those over 0.2 eV had the right sign in 93% of pairs. The only three in oxides (Ga₂O₃ and ZnO) were all about 0.4 eV too shallow (34 to 71% of their depth). HSE06's gaps of GaN and AlN are 8% too narrow, and the other hybrids' 5 to 16% too wide. Oxides' gaps may be further off.", "relaxation_energies": "Missed. 20 were too large by 0.17 eV on average (53% of the measured mean), as an offset and not a factor, and the other hybrids' were larger still. In GaN about 0.07 eV of that comes from how the measured ones are defined. Changes within a host were good to 28%, and those over 0.1 eV had the right sign in 96% of pairs. Ten phonon energies were 37% too low, largely as they leave out the ions beyond the cell.", "light": "Missed. All 16 energies were too low, by 0.45 eV on average (17%; DD-r²SCAN's missed by 12% and HISS's by 11%) and by up to 1.3 in ZnO, though changes over 0.2 eV within a host all had the right sign. Ten widths in GaN were within 11% on average, but their order was unreliable.", "cross_sections": "Missed badly. 30 of 44 got a value. The 16 that release under three times their relaxation energy were off by a median factor of 10, and by up to 10⁵. The other 14 were off by a median factor of about 6,000, and by up to 10¹⁰ or more, nearly all too low, as were all 7 at attractive centres.", "barriers": "Missed. The cross-sections' own had a value for only 11, which missed by 0.02 eV on average, or as much as their size. Of the 16 classical barriers on the curves, 8 were under 0.1 eV, and the rest were 0.12 to 2.3 eV. So a high barrier or a small cross-section here doesn't show that the real capture is slow."}, "known_error": "A random sample, of 69 levels of 25 defects, was repeated in HSE06 in a cell about twice as large, at one k-point. In gaps over 2 eV the levels moved by 0.3% of the gap on average, the relaxation energies by 1.5% of their mean and the barriers by 5% of theirs. In narrower gaps those were 1.3%, 7% and 27%, the last mostly in a few cases. Cross-sections typically moved under twofold, but at worst by over 10⁵ (in Ge). By the later, fuller set of those repeats, about one in nine distances between the minima, and one in seven Huang–Rhys factors, moved by 10% or more. Searching 26 crossings in all coordinates changed their barriers by about 20% of their mean, and lowered 5 by over 0.1 eV. In a small cell, VASP's HSE06 repeated 172 sums of the two relaxation energies to 0.3% of their mean in the wider gaps, and to 0.5% in the narrower. In one more it ended in another electronic state, and was 55% higher. A barrier that rests on an extended curve is rough. Searching 61 defects again, with three times the random moves, found a lower state at 7 of their 183 stable charges (4%).", "definitions": "Q is the mass-weighted distance along the straight line from the higher charge's minimum (x = 0) to the lower's (x = 1). A charge's relaxation energy is its energy at the other's structure above its own minimum. Its phonon energy is from the cell's curvature along Q about that minimum, and its Huang–Rhys factor counts the phonons in its relaxation. A barrier on the curves is the least classical energy at which the two states meet, with the carrier at its band's edge. Tunnelling or a crossing off the line can make a real activation energy far lower, and a repulsive centre's field adds to it. Marcus's is (released − λ)²/4λ, for the mean relaxation energy λ, where the two are within twofold. A capture is inverted if it releases more than the final charge's relaxation energy. Light's energies are vertical ones, between the level and that band's edge. They're given where they lie in the gap and both charges keep the carrier on the defect, and don't show that it glows. A width is at half height, for a Gaussian. It takes one vibration along the line for all those in the cell, and so is narrower than they would give wherever soft and stiff ones both take part. A cross-section is for direct capture by many phonons alone, into one final structure, and is the coefficient over √(3kT/m), with the density-of-states mass. It leaves out capture through excited or hydrogen-like states, other vibrations, Auger capture and light, so a real one can be far larger. The carrier is taken to be in its band, though many oxides trap holes by themselves. A host's atom between the sites, with an empty site beside it, has sometimes just swung aside by about 1 Å, with its bonds whole. A small v is a vacancy.", "notes_with_values_in_HSE06_unless_they_name_another_method": ["In this host HSE06 traps a hole with no defect, about 0.35 eV from its band's edge. So a defect binds one only by as much as its level is deeper than that."], "band_gap_eV": {"HSE06": 5.62, "DD-r²SCAN": 6.33, "HISS": 6.49, "r²SCAN": 4.47}, "level_above_valence_band_eV": {"HSE06": 5.1, "DD-r²SCAN": 5.55, "HISS": 5.95, "r²SCAN": 4.22}, "distance_between_the_minima_u½Å": {"HSE06": 3.3, "DD-r²SCAN": 3.37, "HISS": 3.39, "r²SCAN": 3.28}, "longest_move_of_an_atom_Å": {"HSE06": 0.18, "DD-r²SCAN": 0.18, "HISS": 0.19, "r²SCAN": 0.2}, "part_of_each_relaxation_energy_from_ions_beyond_the_cell_eV": 0.29, "states": [{"charge": -2, "net_spin_μB": 3, "structure_in_HSE06": "One Al lies 0.34 Å from a 7-fold site of Zr, with 6 O at 1.87 to 2.08 Å. One W lies 0.38 Å from a 7-fold site of Hf, with 6 O at 2.08 to 2.24 Å. Those two atoms are 3.62 Å apart.", "relaxation_energy_eV": {"HSE06": 1.16, "DD-r²SCAN": 1.2, "HISS": 1.26, "r²SCAN": 1.07}, "phonon_energy_meV": {"HSE06": 25, "DD-r²SCAN": 25, "HISS": 26, "r²SCAN": 24}, "Huang_Rhys_factor": {"HSE06": 38.0, "DD-r²SCAN": 40.0, "HISS": 41.0, "r²SCAN": 36.0}}, {"charge": -3, "net_spin_μB": 2, "structure_in_HSE06": "One Al lies 0.37 Å from a 7-fold site of Zr, with 6 O at 1.83 to 2.08 Å. One W lies 0.54 Å from a 7-fold site of Hf, with 6 O at 2.09 to 2.26 Å and 1 Zr at 2.77 Å. Those two atoms are 3.66 Å apart.", "relaxation_is_a_rough_one_from_an_extended_curve_in": "HSE06, DD-r²SCAN, HISS and r²SCAN", "relaxation_energy_eV": {"HSE06": 1.09, "DD-r²SCAN": 1.14, "HISS": 1.18, "r²SCAN": 1.03}, "phonon_energy_meV": {"HSE06": 28, "DD-r²SCAN": 29, "HISS": 29, "r²SCAN": 26}, "Huang_Rhys_factor": {"HSE06": 32.0, "DD-r²SCAN": 33.0, "HISS": 34.0, "r²SCAN": 32.0}}], "electron_capture": {"reaction": "Al_Zr–W_Hf(-2) + e⁻ → Al_Zr–W_Hf(-3)", "centre": "repulsive", "energy_released_eV": {"HSE06": 0.52, "DD-r²SCAN": 0.78, "HISS": 0.55, "r²SCAN": 0.25}, "barrier_rests_on_an_extended_curve_in": "DD-r²SCAN and r²SCAN", "barrier_on_the_curves_eV": {"HSE06": 0.08, "DD-r²SCAN": 0.03, "HISS": 0.09}, "Marcus's_barrier_eV": {"HSE06": 0.08, "DD-r²SCAN": 0.03, "HISS": 0.09, "r²SCAN": 0.15}, "absorbed_light_that_frees_the_carrier_eV": {"HSE06": 1.67, "DD-r²SCAN": 1.98, "HISS": 1.8, "r²SCAN": 1.32}, "direct_multiphonon_cross_section_at_300_K_cm²": {"HSE06": 2.9e-19, "DD-r²SCAN": 2.2e-18, "HISS": 2.1e-19, "r²SCAN": 1.9e-20}, "its_range_among_the_hybrids_in_decades": 1.0, "in_HSE06": {"coupling_eV_per_u½Å": 0.025, "coupling_taken_at": "Al_Zr–W_Hf(-3)", "Sommerfeld_factor_at_300_K": 0.0004, "coefficient_at_300_K_cm³_per_s": 2.6e-12, "cross_section_cm²": {"150 K": 8.9e-21, "450 K": 1.5e-18}, "its_activation_energy_near_300_K_eV": 0.12}}, "hole_capture": {"reaction": "Al_Zr–W_Hf(-3) + h⁺ → Al_Zr–W_Hf(-2)", "centre": "attractive", "energy_released_eV": {"HSE06": 5.1, "DD-r²SCAN": 5.55, "HISS": 5.95, "r²SCAN": 4.22}, "barrier_on_the_curves_eV": {"HSE06": "over 2.5", "DD-r²SCAN": "over 2.5", "HISS": "over 2.5", "r²SCAN": "over 2.5"}, "Marcus's_barrier_eV": {"HSE06": "over 2.5", "DD-r²SCAN": "over 2.5", "HISS": "over 2.5", "r²SCAN": 2.4}, "emitted_light_eV": {"HSE06": 3.94, "DD-r²SCAN": 4.35, "HISS": 4.69, "r²SCAN": 3.15}, "its_width_at_0_K_eV": {"HSE06": 0.51, "DD-r²SCAN": 0.51, "HISS": 0.52, "r²SCAN": 0.49}, "doubts_on_the_cross_section": "In HSE06 the capture releases over three times its relaxation energy, where one vibration gives far too little, and other routes usually take over. An attractive centre often captures much faster through its hydrogen-like states.", "direct_multiphonon_cross_section_at_300_K_cm²": {"HSE06": "under 1e-24", "DD-r²SCAN": "under 1e-24", "HISS": "under 1e-24", "r²SCAN": "under 1e-24"}, "in_HSE06": {"coupling_eV_per_u½Å": 0.0072, "coupling_taken_at": "Al_Zr–W_Hf(-3)", "Sommerfeld_factor_at_300_K": 27.0}}, "agreement_between_methods": {"the_level_lies": {"in the gap's upper half": "HSE06, DD-r²SCAN, HISS and r²SCAN"}, "the_lower_barrier_on_the_curves_is": {"the electron's": "HSE06, DD-r²SCAN, HISS and r²SCAN"}, "the_electron's_capture_is": {"not inverted": "HSE06, DD-r²SCAN, HISS and r²SCAN"}, "the_hole's_capture_is": {"inverted": "HSE06, DD-r²SCAN, HISS and r²SCAN"}, "range_of_λ_among_the_hybrids_as_percent_of_its_mean": 8}, "atoms_in_HSE06": {"orbital_that_takes_the_carrier": "By Löwdin's projections at x = 0.5 and one k-point, which can make like atoms differ, it has 41% on W1 (mostly d) and 34% on Zr1 (mostly d), and 5% on the half of the atoms that is furthest from the defect.", "bonds_and_near_distances_that_change_most_Å_from_-2_to_-3": ["Zr1–W1 3.056 → 2.768", "O7–Zr3 3.141 → 2.936", "Zr1–O13 2.171 → 2.309", "Zr2–O9 2.230 → 2.135", "Zr1–O12 2.115 → 2.207", "O10–W1 2.179 → 2.260"], "columns": "atom | place at x = 0, in Å from the defect's middle | move to x = 1, in Å | moments at x = 0 and 1, in μB | Bader charges likewise", "nearest_atoms": ["Al1 | -0.39 1.23 1.27 | -0.03 0.03 0.03 | 0.01 0.01 | 2.59 2.58", "W1 | 0.39 -1.23 -1.27 | 0.16 0.00 0.06 | 2.23 1.61 | 2.05 1.74", "O1 | 0.61 -0.17 0.52 | -0.07 0.04 0.05 | 0.10 0.08 | -1.44 -1.44", "O2 | -0.76 0.32 2.90 | -0.02 0.02 0.03 | 0.00 0.00 | -1.47 -1.47", "O3 | -1.95 0.35 0.43 | -0.04 0.02 0.03 | 0.01 0.00 | -1.43 -1.43", "O4 | 1.07 2.25 2.16 | -0.02 0.02 0.00 | 0.00 0.00 | -1.47 -1.47", "O5 | -1.48 2.61 2.30 | -0.01 0.01 0.00 | 0.00 0.00 | -1.44 -1.45", "O6 | -1.08 2.57 -0.17 | -0.01 0.02 0.01 | 0.00 0.00 | -1.46 -1.46", "O7 | 1.94 -0.29 -2.30 | -0.04 0.08 -0.15 | 0.07 0.05 | -1.35 -1.36", "O8 | -0.71 0.27 -2.25 | 0.04 0.01 0.06 | 0.06 0.03 | -1.35 -1.35", "O9 | 1.41 -2.73 -0.18 | -0.06 -0.17 0.00 | 0.07 0.04 | -1.37 -1.36", "O10 | -1.20 -2.34 -0.28 | 0.01 0.01 0.00 | 0.05 0.03 | -1.37 -1.37", "O11 | 1.19 -2.71 -2.75 | 0.01 0.02 -0.01 | 0.05 0.05 | -1.38 -1.39", "Zr1 | 2.38 -1.27 1.05 | -0.10 0.01 -0.10 | 0.10 -0.07 | 2.68 2.43", "O12 | 1.90 -0.39 2.92 | -0.03 0.03 0.01 | 0.00 0.00 | -1.36 -1.37", "Zr2 | -0.20 -3.71 1.01 | -0.02 -0.01 0.00 | 0.02 0.01 | 2.73 2.72", "Zr3 | -0.18 1.27 -4.02 | 0.02 -0.04 0.04 | 0.03 0.01 | 2.73 2.72", "O13 | 3.80 -2.36 2.28 | 0.02 -0.01 -0.01 | 0.00 0.00 | -1.40 -1.40"]}, "curves_in_HSE06": {"columns": "x | Q in u½Å | the cell's energy in eV above its own minimum, of Al_Zr–W_Hf(-2) | of Al_Zr–W_Hf(-3). Brackets mark a point that the curve leaves out, as one charge's electrons are changing their state there or before it, and a dash one that wasn't obtained.", "points": ["-1.70 | -5.60 | 2.616 | –", "-1.28 | -4.21 | 1.421 | –", "-0.86 | -2.82 | 0.613 | –", "-0.41 | -1.36 | 0.138 | (0.946)", "0.00 | 0.00 | 0.000 | (0.748)", "0.25 | 0.82 | 0.052 | 0.477", "0.50 | 1.65 | 0.209 | 0.229", "0.75 | 2.47 | 0.480 | 0.061", "1.00 | 3.30 | 0.871 | 0.000", "1.38 | 4.56 | 1.729 | 0.166", "1.72 | 5.67 | 2.761 | 0.624", "2.05 | 6.77 | 4.072 | 1.423", "2.39 | 7.87 | 5.706 | 2.623"]}, "host_crystal": {"primitive_cell_Å": ["0.0000 5.0511 0.0000", "-0.0077 0.0000 5.0781", "5.2654 0.0000 -0.0080"], "supercell_matrix": [[-2, 1, -1], [1, -2, -1], [-1, -2, 1]], "nearest_image_Å": 12.5, "means_over_directions_in_r²SCAN": {"optical_permittivity": 4.88, "static_permittivity": 23.6, "mean_longitudinal_optical_phonon_meV": 83}, "masses_of_one_band_and_valley_in_HSE06": {"electron": {"density_of_states": 1.8, "harmonic_mean": 1.8}, "hole": {"density_of_states": 2.5, "harmonic_mean": 1.7}}}, "run_times": ["HSE06 relaxation and search for lower electronic states in our DFT code, 3 runs (144 atoms): 37 to 45 s each on one H100.", "HSE06 in our DFT code: both charges' relaxations, the points of both curves, and the searches for lower electronic states (144 atoms): 266 s on one H100.", "HSE06 relaxation of the perfect supercell, and band edges in the primitive cell, in our DFT code (144 atoms): 24 s on one H200.", "HSE06 electron–phonon couplings with the band edges in our DFT code (144 atoms): 200 s on one H100.", "DD-r²SCAN in our DFT code: both charges' relaxations, the points of both curves, and the searches for lower electronic states (144 atoms): 384 s on one H100.", "DD-r²SCAN relaxation of the perfect supercell, and band edges in the primitive cell, in our DFT code (144 atoms): 24 s on one H200.", "HISS in our DFT code: both charges' relaxations, the points of both curves, and the searches for lower electronic states (144 atoms): 510 s on one H100.", "HISS relaxation of the perfect supercell, and band edges in the primitive cell, in our DFT code (144 atoms): 34 s on one H200.", "r²SCAN in our DFT code: both charges' relaxations, the points of both curves, and the searches for lower electronic states (144 atoms): 1,974 s on 32 vCPUs (AMD EPYC 9755).", "r²SCAN relaxation of the perfect supercell, and band edges in the primitive cell, in our DFT code (144 atoms): 17 s on 32 vCPUs (AMD EPYC)."]}